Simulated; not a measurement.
{"formula": "TmCu4Al8", "space_group": "I4/mmm", "property": "optical response and colour of a metal", "method": {"name": "r²SCAN", "program": "our DFT code", "known_error": "In our tests on 21 metals, its reflectance near 633 nm missed the measured one by 4 percentage points in the median, but by 19 to 28 in copper, TiN and AuAl₂, and in an earlier test by 38 in VN."}, "notes": ["The spectrum is that of independent particles, without local fields or spin–orbit coupling. The free electrons' damping isn't calculated, but taken as 0.1 eV. The transitions between bands are smeared by 0.1 eV, and their lifetimes, which would smooth peaks and dips, are left out.", "A reflectance is a flat surface's at normal incidence, and the colour is that of its mirror reflection in daylight. They and ε are means over polarisations. The film is free-standing and has that mean ε, and the sunlight is AM1.5G. The sphere is far smaller than the wavelength, and a value for a range is a mean over photon energy. The dip is the lowest clear local minimum from 390 to 750 nm, and its place is only rough.", "r²SCAN puts the filled d bands of Cu too high, so any transitions from them begin too low, in a true metal by some tenths of an eV. The 4f electrons of Tm are held in the core, so every transition from or to them is missing.", "The lowest plasmon is taken as the first energy at which ε₁ rises through zero with an ε₂ under 2, or under 5 if that zero is sharp. The strongest peak of energy loss can lie far higher. Over 8 eV ε₁ often grazes zero, so the plasmon can be many eV wide, and another zero could have counted. Its energy hasn't been tested against measurement.", "The remaining notes are on the crystal's structure and ground state.", "Tm is calculated as trivalent, with its 4f electrons held in the core, so their moment and levels are left out. Its PAW file is pslibrary's, regenerated with an added f projector that was set by agreement with VASP."], "values": {"unscreened_plasma_energy_of_free_electrons_eV": 4.48, "least_unscreened_plasma_energy_over_polarisations_eV": 4.42, "polarisation_of_plasmon_and_onset": "none, as they are those of the mean ε", "lowest_plasmon_eV": 16.45, "interband_onset_eV": null, "reflectance_percent": {"450 nm": 67, "550 nm": 65, "633 nm": 64, "650 nm": 64}, "permittivity_at_633_nm": {"ε1": -4.3, "ε2": 34}, "dip_in_reflectance": {"wavelength_nm": 650, "reflectance_percent": 64}, "interband_ε2": {"0.5 eV": 80, "0.75 eV": 78, "1 eV": 56, "1.25 eV": 51, "1.5 eV": 41, "2 eV": 34, "3 eV": 21, "5 eV": 6.3}, "plasmonic_quality_−ε1/ε2_at_633_nm": 0.13, "colour_CIELAB": {"L*": 85, "a*": 0, "b*": -1, "C*": 1}, "sunlight_absorbed_by_an_opaque_piece_percent": 32, "daylight_through_a_10_nm_film_percent": 12, "width_of_hyperbolic_range_eV": 0.0, "absorption_of_a_small_sphere_in_water_um2_per_um3": {"400 to 700 nm": 8.8, "700 to 1350 nm": 3.2}, "mean_interband_ε2_from_800_to_2500_nm": 61}, "structure": {"cell": {"a": 8.72, "c": 5.073}, "sites": [["Tm", "2a", 0, 0, 0], ["Cu", "8f", 0.25, 0.25, 0.25], ["Al", "8i", 0.3478, 0, 0], ["Al", "8j", 0.2817, 0.5, 0]], "relaxed_in": "r²SCAN", "starting_structure": "a calculated one from the Materials Project"}, "ground_state": {"method": "r²SCAN", "program": "our DFT code", "energy_above_hull_meV_per_atom": 0, "magnetic_order_without_4f_moments": "none"}, "notes_on_the_results": {"notes": ["The free electrons' plasma energy is 4.48 eV (4.4 across c and 4.6 along c). With the transitions between bands, the lowest plasmon lies at 16.45 eV, where the mean ε₁ rises through zero and ε₂, with the free electrons' part, is 0.37.", "The mean ε₂ of the transitions between bands is already over 1 at 0.3 eV, the lowest energy that is looked at, so no onset is given. A clear window, in which it stays under 1 just above the plasmon, is looked for only where the plasmon lies under 5 eV.", "At 633 nm, depending on the polarisation, it reflects 62% across c and 68% along c, a contrast of 5 points by the unrounded values.", "The absorption of a small sphere of it in water has no strong, clear peak between 0.5 and 5 eV, but rises to 71 μm² per μm³ by 5 eV. The sphere's plasmon needs ε₁ near −3.5 and a small ε₂.", "From 0.55 eV to 0.66 eV, ε₁ is negative for one polarisation and positive for another. But to count as hyperbolic it has to be larger in size than ε₂ in both, and no such range is 0.05 eV wide. Within that stretch it comes nearest at 0.60 eV, where ε is −14 + 86i across c and 5.3 + 97i along c."]}, "run_times": {"this_property": ["Our DFT code, r²SCAN single point with independent-particle optics (13 atoms, 320 k-points, 64 empty bands): 19 min on 4 vCPUs (AMD EPYC)."]}}